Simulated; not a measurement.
{"formula": "K3MnCrO8", "space_group": "R3m", "property": "surface energy and band edges", "of": {"face": "(0 0 0 1)", "terminations": ["K, with 3 O at 0.56 Å beneath it as cut", "K, with 3 O at 0.74 Å beneath it as cut"]}, "method": {"name": "r²SCAN on a slab", "program": "dft"}, "notes": ["The cut breaks 20.9 K–O (2.74 to 2.90 Å) bonds per nm², for the two new faces together.", "The slab's two sides differ, so its energy and stress are their means, and any pair of numbers is in the order of the terminations.", "The slab is bare and stoichiometric. A learned potential (PET-OMat) chose its cut."], "caution": "Some of these results are doubtful; see the notes after them.", "structure": {"cell": {"a": 5.755, "c": 21.16}, "sites": [["K", "3a", 0, 0, 0], ["K", "3a", 0, 0, 0.1935], ["K", "3a", 0, 0, 0.4054], ["Mn", "3a", 0, 0, 0.6066], ["Cr", "3a", 0, 0, 0.7921], ["O", "3a", 0, 0, 0.5316], ["O", "3a", 0, 0, 0.8696], ["O", "9b", 0.1547, 0.8453, 0.7653], ["O", "9b", 0.1821, 0.8179, 0.2984]], "relaxed_in": "r²SCAN", "starting_structure": "a calculated one from the Materials Project", "slab": {"atoms": 39, "thickness_A": 21.2, "surface_cell": {"a": 5.75, "b": 5.75, "gamma": 120.0}}}, "values": {"mean_surface_energy_J_per_m2": null, "ionisation_energy_eV": null, "electron_affinity_eV": null}, "ground_state": {"method": "r²SCAN", "program": "dft", "energy_above_hull_meV_per_atom": 8, "magnetic_order": "none"}, "notes_on_the_results": {"notes": ["As cut, the slab has an electric field inside, from a polar cut or from charge that passes between its sides, and it wasn't relaxed. Another termination of this face needn't have one. Such a field tilts a slab's levels, and makes its energy depend on its thickness. So its figures are unreliable, and none is given as a value.", "The remaining notes are on the crystal's structure and ground state.", "At its size, the gap in r²SCAN is typically 20 to 40% too narrow, by our tests, and can be under half the real one."], "on_the_method": {"known_error": "None applies, since it gives no value."}}, "run_times": {"this_property": ["The learned potential PET-OMat, first guess at the structure, which DFT may not use (13 atoms): 10 s on 4 vCPUs (AMD EPYC).", "The learned potential PET-OMat, screening and relaxations of candidate slabs, 6 runs (at most 128 atoms): from 2.4 min (1 face) to 5.9 min (12 faces) on 16 vCPUs (Intel Xeon), summing to 23 min.", "r²SCAN single point, 9 runs: from 11 s (13 atoms, 4×4×4 k-mesh) to 48 s (39 atoms, 16 k-points, cell with vacuum) on 4 vCPUs (Intel Xeon), summing to 4.1 min.", "r²SCAN single point, 23 runs: from 15 s (52 atoms, 6 k-points, cell with vacuum) to 10 min (130 atoms, 35 k-points, cell with vacuum) on 16 vCPUs, summing to 45 min.", "r²SCAN relaxation in a fixed cell, 2 runs (cell with vacuum): 47 s (52 atoms, 6 k-points, 7 steps) and 52 s (78 atoms, 9 k-points, 6 steps) on 16 vCPUs (Intel Xeon).", "r²SCAN single point with band energies (78 atoms, 12 k-points, bands at 17 k-points, cell with vacuum): 98 s on 16 vCPUs (Intel Xeon).", "r²SCAN single point with band energies, 2 runs (13 atoms, bands at 1 k-point): 9 s (49 k-points) and 13 s (108 k-points) on 4 vCPUs (Intel Xeon).", "HSE06 single point with band energies (13 atoms, 108 k-points, bands at 2 k-points): 49 s on 16 vCPUs (Intel Xeon).", "HSE06 single point (52 atoms, 6 k-points, cell with vacuum): 97 s on 16 vCPUs (Intel Xeon).", "Together these used 20 vCPU-hours.", "These runs were for 10 cuts of its faces together."]}}